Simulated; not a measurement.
{"formula": "K3Cu2NiBr9", "space_group": "P-3m1", "property": "relaxed structure and formation energy", "method": {"name": "r²SCAN+U+rVV10 (U = 2.4 eV on Ni)", "program": "dft", "known_error": "On oxides and halides with a U in our tests, it missed measured formation enthalpies by 0.03 eV per atom and volumes by 2% on average. Its competing phases and elements may have used any of our builds. Put on one zero, their energies agreed within 0.13 meV per atom in nine of ten, but about one magnetic run in fifty ended in another state."}, "notes": ["A learned potential took the relaxation's first steps, and DFT finished it. No distortion of lower symmetry was looked for, except any that an order of spins or orbitals brings, so the crystal may be unstable against one.", "The hull is built from a list of measured and predicted phases of these elements, in the same method. Most of those were relaxed by a learned potential and then loosely by DFT, which in a few left the potential's cell as it was.", "The energies of the metals with a U, and of O₂, F₂ and Cl₂, each have a shift that is fitted to measured formation enthalpies.", "The states at the Fermi level are averaged over about 0.1 eV.", "A label such as K1 counts that element's sites, in the structure's order.", "The formation energy is relative to bcc K, fcc Cu, Ni's fitted energy and solid Br₂.", "Our list of phases has no other structure of this formula, so none was compared.", "r²SCAN binds monovalent Cu in halides too weakly against divalent Cu and the metal, by 0.3 to 0.5 eV for each Cu atom in our tests against measurement. So it makes the real CuCl, CuBr and CuI unstable, and halides with less Cu too stable.", "r²SCAN+U+rVV10 can choose the wrong magnetic order, or give one to a crystal that really has none."], "caution": "Some of these results are doubtful; see the notes after them.", "values": {"formation_energy_eV_per_atom": -1.04, "energy_above_hull_meV_per_atom": 56, "band_gap_eV": 0.0, "states_at_fermi_level_per_eV_per_atom": 0.25, "unenhanced_sommerfeld_coefficient_mJ_per_K2_per_mol_of_atoms": 0.6, "density_g_per_cm3": 4.3, "volume_Å3_per_atom": 26.29, "magnetic_order": "ferrimagnetic", "kind_of_order_is_decided_in_this_method": true, "net_moment_μB_per_formula_unit": 0.06, "dimensions_of_bonding": 3, "is_polar": false, "nearest_neighbours_Å": {"Cu–Br": 2.53, "Ni–Br": 2.53, "K–Br": 3.59}, "neighbours": {"K1": "12 Br (6 at 3.59 and 6 at 3.60 Å) [KBr₁₂ cuboctahedron]", "K2": "12 Br (3 at 3.59 and 9 at 3.60 Å) [KBr₁₂ cuboctahedron]", "Cu": "6 Br (3 at 2.53 and 3 at 2.57 Å) [CuBr₆ octahedron]", "Ni": "6 Br at 2.53 Å [NiBr₆ octahedron]", "Br1": "2 Cu at 2.53 Å (180° apart) and 4 K at 3.60 Å", "Br2": "1 Ni at 2.53 Å, 1 Cu at 2.57 Å (Ni–Br–Cu 180°) and 4 K (2 at 3.59 and 2 at 3.60 Å)"}, "lowest_mixture_of_other_formulas": [{"formula": "KCuBr3", "space_group": "P2_1/c", "share_of_atoms": 0.667, "formation_energy_eV_per_atom": -1.048, "structure_is_by_analogy": true}, {"formula": "NiBr2", "space_group": "R-3m", "share_of_atoms": 0.2, "formation_energy_eV_per_atom": -0.666, "structure_is_from": "the Materials Project"}, {"formula": "KBr", "space_group": "Fm-3m", "share_of_atoms": 0.133, "formation_energy_eV_per_atom": -1.979, "structure_is_from": "the Materials Project"}], "energy_above_that_mixture_meV_per_atom": 56}, "structure": {"cell": {"a": 7.2, "c": 8.786}, "sites": [["K", "1a", 0, 0, 0], ["K", "2d", "1/3", "2/3", 0.3341], ["Cu", "2d", "1/3", "2/3", 0.8353], ["Ni", "1b", 0, 0, 0.5], ["Br", "3e", 0.5, 0, 0], ["Br", "6i", 0.1658, 0.8342, 0.666]], "relaxed_in": "r²SCAN+U+rVV10 (U = 2.4 eV on Ni)", "before_relaxation": {"source": "a calculated one from the Alexandria database", "space_group": "P-3m1", "cell": {"a": 7.278, "c": 8.867}, "sites": [["K", "1a", 0, 0, 0], ["K", "2d", "1/3", "2/3", 0.3298], ["Cu", "2d", "1/3", "2/3", 0.834], ["Ni", "1b", 0, 0, 0.5], ["Br", "3e", 0.5, 0, 0], ["Br", "6i", 0.163, 0.837, 0.6618]]}}, "notes_on_the_results": {"notes": ["Through its 6 Br, Cu shares corners with 3 Cu (Cu–Br–Cu 180°) and 3 Ni. Through its 6 Br, Ni shares corners with 6 Cu. That count leaves out K.", "Occupations of the d shells' natural orbitals, out of 1 for each spin, with U = 2.4 eV on Ni: Ni, majority 1.00 × 3, 0.98 × 2 and minority 1.00 × 3, 0.24 × 2.", "The electrons with a U may settle in several states, and this is the lowest that a search found in this cell.", "Its Fermi level lies about 1.0 eV below a gap of about 0.5 eV, with 2 holes between them for every 15 atoms.", "The crystal comes out as a metal with its U, which suits insulators: a U favours moments, and an order of charges or orbitals that would open a gap can be missed."]}, "run_times": {"relaxation_and_ground_state": ["The learned potential PET-OMat, first guess at the structure, which DFT may not use (15 atoms): 9 s on 4 vCPUs (AMD EPYC).", "r²SCAN+U+rVV10 single point (15 atoms, 36 k-points, spin-polarised): 1.9 min on 4 vCPUs (Intel Xeon).", "r²SCAN+U+rVV10 single point (15 atoms, 4×4×4 k-mesh, spin-polarised, light settings): 45 s on 16 vCPUs (Intel Xeon).", "r²SCAN+U+rVV10 search for the lowest filling of the orbitals, 2 runs (15 atoms, 9 k-points, spin-polarised, light settings): 31 to 39 s each on 4 vCPUs (Intel Xeon).", "r²SCAN+U+rVV10 single point, 5 runs (15 atoms): from 13 s (18 k-points, spin-polarised, light settings) to 27 s (36 k-points, spin-polarised, light settings) on 4 vCPUs (Intel Xeon), summing to 1.7 min.", "r²SCAN+U+rVV10 single point, 16 runs (spin-polarised): from 11 s (15 atoms, 36 k-points, light settings) to 3.8 min (60 atoms, 96 k-points) on 16 vCPUs (Intel Xeon), summing to 14 min.", "r²SCAN+U+rVV10 relaxation, 3 runs (spin-polarised): from 29 s (15 atoms, 135 k-points, 5 steps) to 1.9 min (60 atoms, 36 k-points, 7 steps) on 16 vCPUs, summing to 4.0 min.", "r²SCAN+U+rVV10 single point with band energies, 3 runs (15 atoms, 384 k-points, spin-polarised): from 40 s (bands at 34 k-points) to 51 s (bands at 74 k-points) on 16 vCPUs (Intel Xeon), summing to 2.3 min.", "Together these used 5.9 vCPU-hours."]}}